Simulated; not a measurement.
{"material": "amorphous Si₇₇Al₂₃ oxynitride with 14% N", "family": "silicate, aluminate and oxynitride glasses", "design": {"Al": 23, "Mg": 0, "Sr": 0, "La": 0, "Y": 0, "Sc": 0, "Ta": 0, "Ti": 0, "nitrogen": 14}, "nominal_atomic_percent": {"Si": 27.88, "Al": 8.33, "O": 54.86, "N": 8.93}, "method": "A learned potential (a NEP fitted to r²SCAN) cooled 16 melts of about 401 atoms from 4012 K at 7 K/ps in LAMMPS. Anions were kept from pairing in the melts, and any percentage of N in the name is of the anions. The densities and neighbours are the potential's, at 300 K, over the 16 that stayed amorphous. The mean coordination counts the anions around a cation, which lie within 2.4 Å of Al and 2.1 Å of Si, or 0.1 Å more for nitrogen. The neighbours are counted in the same way. The rest are means over small cells, which the potential quenched faster. r²SCAN in the DFT code relaxed the atoms without spin, in a cell whose volume the potential had set, and HSE06 was run on the result. A gap lies between a cell's highest filled and lowest empty levels at Γ, so tail and defect states count. The formation energy is from the elements' crystals and O₂ and N₂ molecules, with no correction. The quench is many orders of magnitude faster than any real melt's, and the glass has no hydrogen or pores, so a deposited film may be denser or lighter. This composition may crystallise, unmix or lose nitrogen when it is really melted.", "check_against_measurements": {"summary": "This method's density was compared with 56 measurements on bulk silicate, aluminate and oxynitride glasses, of which 23 were new after the potential's last refit. It was 4% low on average and 11% low at worst, in the only glass with Ta, and a change between two glasses was off by 3.7% (root mean square). Only one glass had Ti, and every one with nitrogen also had Mg, Sr, Sc, Y or La. The number density is the same quantity over the known mean mass, so it has the same errors. No deposited film was compared, and nor was any gap, formation energy or coordination number.", "properties": {"density": {"bar": "met", "least_change_taken_as_resolved": "8%"}, "number density": {"bar": "met", "least_change_taken_as_resolved": "8%"}}}, "density_g_per_cm3": {"mean": 2.45, "standard_error": 0.01}, "atoms_per_nm3": {"mean": 73.37, "standard_error": 0.304}, "mean_coordination": {"mean": 4.032, "standard_error": 0.005}, "formation_energy_ev_per_atom": {"mean": -2.623, "standard_error": 0.012}, "r2scan_gap_ev": {"mean": 3.949, "standard_error": 0.243}, "hse06_gap_ev": {"mean": 4.936, "standard_error": 0.247}, "each_glass_density_g_per_cm3": [2.482, 2.365, 2.487, 2.474, 2.421, 2.456, 2.402, 2.46, 2.417, 2.455, 2.427, 2.468, 2.52, 2.495, 2.458, 2.403], "neighbours": {"Al": {"O": {"number": 3.511, "distance_angstrom": 1.813}, "N": {"number": 0.629, "distance_angstrom": 1.869}}, "Si": {"O": {"number": 3.218, "distance_angstrom": 1.633}, "N": {"number": 0.782, "distance_angstrom": 1.727}}}, "small_cells": {"asked": 6, "relaxed": 6, "with_hse06": 6, "whose_relaxation_ended_early": 0, "with_crystalline_order": 0}, "run_times": ["a learned potential's quench at 7 K/ps in LAMMPS, 4 melts to a run, 4 runs (398 to 403 atoms): 3,475 to 3,708 s each on 4 vCPUs (AMD EPYC).", "a learned potential's quench of 6 small cells in LAMMPS (80 atoms): 283 s on 4 vCPUs (AMD EPYC).", "r²SCAN relaxation, 6 runs (80 atoms): 30 to 37 s each on 16 vCPUs (AMD EPYC, Intel Xeon).", "r²SCAN single point, 6 runs (80 atoms): 8 to 15 s each on 16 vCPUs (AMD EPYC, Intel Xeon).", "HSE06 single point, 6 runs (80 atoms): 18 to 23 s each on 16 vCPUs (AMD EPYC, Intel Xeon)."]}